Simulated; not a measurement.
{"material": "amorphous SiO₂/largely crystalline HfO₂ with an oxide layer of 50% Sr and 50% Zr", "family": "dipole layers between amorphous silica and largely crystalline hafnia", "design": {"dopant": "Zr", "codopant": "Sr", "share": 50}, "added_cations_1e14_per_cm2": {"Sr": 3.63, "Zr": 3.63}, "method": "Learned potentials made this structure. NEP89 quenched the two films, and PET-MAD relaxed them, and then, with every mass set to 25 u, melted the middle of the stack at 5000 K, held it at 3200 K for 4.5 ps, cooled it to 1400 K in 9 ps and then to 100 K, and relaxed it. r²SCAN at 500 eV (PAW, Γ point, dipole correction) then relaxed it for up to 12 steps, towards 0.12 eV/Å. Atoms tagged 0 stayed where the potentials put them, and those tagged 2 moved as one body. The undoped stacks' and crystalline oxides' values were calculated beforehand in the DFT code, with the same PAW files. A threshold shift is the vacuum step of a blank, which is the same stack with a layer of HfO₂, less this stack's.", "check_against_measurements": "This method missed its check: for six elements, differences between mean shifts were 0.32 V off, where 0.25 was allowed and predicting no change gives 0.44. That supports a large change's direction, and not its size. The other quantities are unchecked. Measured with Sr alone, in other stacks: the most negative of five caps of unknown dose (Kirsch et al., Applied Physics Letters, 2008), whose shifts were 0.25 to 0.6 V in size (Sivasubramani et al., VLSI Symposium 2007). No measured shift was compared for Zr.", "limits": "There is no silicon channel, gate metal or fixed charge, and the layer was put at the interface by hand. The potentials have no explicit long-range electrostatics. PET-MAD's energies favour large dipoles more than r²SCAN's do, so it probably exaggerates differences between layers. The slab's free faces can set its gap. The melt's height is fixed by an assumed volume for each oxide, which the added thickness mostly repeats.", "note": "This is one small glass. Its step scatters from glass to glass by 0.6 to 1.2 V, depending on the layer, so only the mean of many is a prediction. A state's shares are as the DFT code divides it among the atoms, and another division would give other shares.", "zero_of_the_shifts": "The blank only adds HfO₂ to HfO₂, which should shift nothing, yet its vacuum step lies 0.26 ± 0.05 V from that of the stack with no layer, for an unknown cause. So the zero of these shifts is unsure by about that much, and those from the blank were mostly more negative than the measured ones.", "threshold_shift_of_all_cells_V": {"mean": -0.602, "standard_error": 0.078, "cells": 128, "mean_from_the_stack_with_no_layer": -0.338}, "r2SCAN": {"vacuum_step_hafnia_less_silica_eV": -1.73, "slab_gap_eV": 4.018, "highest_filled_state_shares": {"O": 0.94, "Si": 0.03, "Hf": 0.0, "Zr": 0.01, "Sr": 0.02}, "lowest_empty_state_shares": {"O": 0.38, "Si": 0.0, "Hf": 0.34, "Zr": 0.27, "Sr": 0.0}, "threshold_shift_V": 0.269, "largest_force_left_eV_per_angstrom": 0.111, "dopants": {"Sr": {"effective_coordination_number": 5.04, "oxygen_bond_angstrom": 2.515, "share_of_its_oxygens_on_Si": 0.5, "share_of_its_oxygens_on_Hf": 0.44}, "Zr": {"effective_coordination_number": 5.7, "oxygen_bond_angstrom": 2.105, "share_of_its_oxygens_on_Si": 0.43, "share_of_its_oxygens_on_Hf": 0.43}}, "Si_O_Si_bridges": 41, "oxygens_on_one_Si": 14, "O_O_bonds": 0}, "structure_from_the_learned_potentials": {"cell_angstrom": [10.5, 10.5, 29.0], "elements": "O Si O O O O O O O O O O O Si Si Si O O Si Si O O O O Si Si O Si Si O Si O Si O O O O Si O Si Si O O O Si O O O O O Si O O O O O O O Si O Si O Si O O Si Si Si Si O O O Hf O O Hf Hf O O O O O O O O O O O O Hf O O O Hf O Hf O O O O O O Hf O Hf O O Hf Hf Hf O O Hf O O O Hf Hf O O O O Hf O Hf Hf O Hf O Hf O Hf O O Hf Hf O O O Hf O O O Hf Zr O Zr O O O O O O O Sr Sr Sr Sr O O Zr O Zr O", "tags": "01100111000100001100110111110001100100111000001010010110000111100011001111121122222111212221111211212221112211212222112211212122112221122211121211111111111111111111", "positions_angstrom": [[9.02, 7.674, 5.997], [10.031, 8.146, 11.366], [3.163, 7.058, 10.667], [6.569, 7.898, 8.607], [5.704, 0.952, 7.648], [4.039, 4.389, 10.425], [9.958, 7.296, 12.741], [2.437, 1.634, 9.791], [7.184, 9.766, 6.059], [5.627, 4.313, 5.431], [6.888, 3.154, 7.315], [9.62, 2.282, 11.56], [9.786, 10.264, 5.956], [10.114, 6.482, 6.335], [3.222, 9.884, 6.277], [6.782, 3.162, 5.687], [0.011, 9.625, 11.878], [1.726, 1.113, 12.368], [4.653, 4.762, 6.696], [9.652, 3.538, 5.971], [5.7, 6.286, 10.331], [0.654, 7.452, 10.429], [3.261, 10.345, 7.829], [5.693, 2.549, 9.737], [5.249, 5.305, 16.725], [2.051, 7.804, 9.712], [2.078, 9.448, 9.744], [9.391, 5.905, 13.36], [9.175, 4.836, 8.593], [6.327, 1.685, 5.197], [5.993, 0.391, 6.124], [6.852, 9.901, 10.247], [4.264, 5.904, 10.962], [0.166, 2.249, 5.83], [3.303, 5.57, 6.272], [10.106, 4.651, 12.653], [5.41, 5.811, 7.662], [2.508, 6.942, 6.689], [4.404, 5.785, 12.557], [5.009, 3.215, 11.061], [7.72, 8.834, 9.346], [2.224, 7.022, 8.281], [3.272, 8.268, 6.196], [9.987, 6.098, 7.927], [8.67, 9.215, 6.487], [1.891, 0.118, 5.656], [8.689, 8.138, 10.459], [4.352, 3.371, 7.533], [5.947, 0.839, 12.46], [10.084, 5.055, 5.524], [0.534, 0.724, 6.359], [9.812, 4.476, 10.011], [1.067, 7.062, 5.977], [2.163, 9.644, 13.668], [6.037, 3.638, 12.215], [8.748, 9.251, 8.109], [8.274, 3.358, 5.115], [9.363, 3.619, 7.554], [5.638, 2.512, 8.121], [3.813, 2.286, 11.785], [6.184, 9.849, 11.761], [6.807, 5.855, 16.912], [10.28, 3.692, 11.351], [4.597, 10.316, 5.557], [0.81, 0.624, 7.989], [6.348, 6.304, 8.862], [0.818, 10.37, 13.073], [2.24, 2.214, 11.282], [2.168, 0.381, 8.878], [7.698, 5.417, 8.857], [7.244, 9.129, 12.774], [1.429, 3.567, 11.257], [9.272, 10.111, 16.136], [7.222, 0.975, 19.667], [7.287, 3.833, 20.238], [2.022, 0.854, 23.452], [2.01, 10.379, 19.782], [7.777, 8.436, 16.218], [3.771, 7.253, 23.884], [3.771, 10.06, 23.824], [7.27, 10.062, 23.832], [7.273, 2.003, 23.882], [3.772, 4.81, 23.829], [8.934, 9.338, 18.207], [0.19, 3.711, 20.179], [7.091, 6.295, 19.53], [9.012, 4.857, 21.876], [3.734, 1.585, 14.796], [9.02, 7.578, 22.068], [9.021, 0.856, 23.454], [5.52, 10.105, 21.87], [5.08, 4.142, 17.94], [4.33, 6.587, 16.969], [5.508, 10.399, 19.645], [0.36, 8.97, 20.098], [2.022, 6.105, 23.456], [9.334, 3.96, 17.912], [5.523, 8.794, 18.251], [9.011, 10.106, 21.87], [7.326, 8.93, 20.164], [7.27, 4.813, 23.838], [5.521, 4.857, 21.875], [5.523, 0.855, 23.456], [3.892, 6.192, 19.823], [5.633, 4.94, 19.845], [7.584, 0.316, 15.195], [3.771, 2.001, 23.882], [0.272, 3.441, 22.356], [1.936, 5.208, 19.739], [0.312, 7.882, 18.309], [2.019, 4.852, 21.874], [3.752, 8.979, 20.228], [3.774, 8.691, 22.353], [2.022, 2.326, 22.065], [5.522, 7.578, 22.071], [2.019, 10.101, 21.869], [3.699, 7.72, 18.53], [0.32, 2.495, 18.435], [0.269, 10.06, 23.822], [0.272, 7.253, 23.882], [2.064, 1.313, 18.172], [0.132, 1.035, 19.829], [0.272, 8.69, 22.352], [2.257, 9.156, 18.175], [7.272, 3.446, 22.359], [7.405, 7.878, 18.195], [7.273, 7.254, 23.885], [3.772, 3.442, 22.356], [1.907, 6.65, 18.251], [8.848, 10.462, 19.867], [0.273, 2.002, 23.881], [9.02, 6.107, 23.459], [5.524, 2.328, 22.07], [5.055, 1.168, 17.992], [8.56, 5.005, 16.32], [5.523, 6.106, 23.46], [9.022, 2.33, 22.068], [0.27, 4.811, 23.827], [9.145, 6.621, 17.97], [3.688, 2.456, 18.671], [3.853, 3.689, 20.258], [2.022, 7.575, 22.067], [1.998, 3.786, 18.293], [7.271, 8.695, 22.356], [3.965, 0.5, 13.254], [9.937, 1.235, 17.096], [6.069, 5.188, 13.677], [10.368, 0.247, 14.331], [3.735, 1.019, 20.122], [9.683, 5.853, 14.96], [4.673, 9.266, 11.949], [4.729, 9.666, 14.742], [5.78, 7.06, 14.428], [7.817, 5.828, 13.076], [2.18, 10.483, 16.081], [5.892, 2.015, 15.914], [8.102, 1.877, 13.223], [3.548, 7.684, 13.646], [5.037, 4.498, 15.353], [7.63, 3.775, 15.112], [6.567, 8.908, 14.651], [0.282, 8.786, 16.479], [9.009, 5.131, 19.691], [0.174, 6.245, 19.982]]}, "structure_after_r2SCAN": {"cell_angstrom": [10.5, 10.5, 29.0], "elements": "O Si O O O O O O O O O O O Si Si Si O O Si Si O O O O Si Si O Si Si O Si O Si O O O O Si O Si Si O O O Si O O O O O Si O O O O O O O Si O Si O Si O O Si Si Si Si O O O Hf O O Hf Hf O O O O O O O O O O O O Hf O O O Hf O Hf O O O O O O Hf O Hf O O Hf Hf Hf O O Hf O O O Hf Hf O O O O Hf O Hf Hf O Hf O Hf O Hf O O Hf Hf O O O Hf O O O Hf Zr O Zr O O O O O O O Sr Sr Sr Sr O O Zr O Zr O", "tags": "01100111000100001100110111110001100100111000001010010110000111100011001111121122222111212221111211212221112211212222112211212122112221122211121211111111111111111111", "positions_angstrom": [[9.02, 7.674, 5.997], [10.009, 8.177, 11.277], [3.15, 7.097, 10.642], [6.569, 7.898, 8.607], [5.704, 0.952, 7.648], [4.03, 4.436, 10.452], [9.994, 7.356, 12.664], [2.448, 1.677, 9.727], [7.184, 9.766, 6.059], [5.627, 4.313, 5.431], [6.888, 3.154, 7.315], [9.691, 2.327, 11.535], [9.786, 10.264, 5.956], [10.114, 6.482, 6.335], [3.222, 9.884, 6.277], [6.782, 3.162, 5.687], [-0.042, 9.676, 11.747], [1.738, 1.088, 12.254], [4.653, 4.762, 6.696], [9.652, 3.538, 5.971], [5.697, 6.296, 10.334], [0.618, 7.487, 10.334], [3.261, 10.345, 7.829], [5.696, 2.575, 9.735], [5.083, 5.568, 16.528], [2.049, 7.826, 9.692], [2.094, 9.474, 9.764], [9.402, 5.966, 13.237], [9.175, 4.836, 8.593], [6.327, 1.685, 5.197], [5.993, 0.391, 6.124], [6.852, 9.947, 10.172], [4.247, 5.968, 10.972], [0.166, 2.249, 5.83], [3.303, 5.57, 6.272], [10.213, 4.7, 12.657], [5.41, 5.811, 7.662], [2.508, 6.942, 6.689], [4.379, 5.877, 12.566], [4.989, 3.243, 11.041], [7.709, 8.838, 9.316], [2.224, 7.022, 8.281], [3.272, 8.268, 6.196], [9.987, 6.098, 7.927], [8.67, 9.215, 6.487], [1.891, 0.118, 5.656], [8.638, 8.116, 10.435], [4.352, 3.371, 7.533], [5.887, 0.854, 12.354], [10.084, 5.055, 5.524], [0.534, 0.724, 6.359], [9.827, 4.513, 10.014], [1.067, 7.062, 5.977], [2.108, 9.594, 13.544], [6.026, 3.643, 12.198], [8.748, 9.251, 8.109], [8.274, 3.358, 5.115], [9.363, 3.619, 7.554], [5.638, 2.512, 8.121], [3.812, 2.281, 11.73], [6.217, 9.872, 11.688], [6.615, 6.12, 16.869], [10.339, 3.744, 11.34], [4.597, 10.316, 5.557], [0.81, 0.624, 7.989], [6.348, 6.304, 8.862], [0.793, 10.371, 12.941], [2.251, 2.24, 11.221], [2.168, 0.381, 8.878], [7.698, 5.417, 8.857], [7.354, 9.28, 12.701], [1.481, 3.612, 11.234], [9.185, 10.306, 15.957], [7.12, 1.255, 19.435], [7.176, 4.107, 20.015], [1.912, 1.16, 23.234], [1.908, 10.663, 19.57], [7.711, 8.633, 16.08], [3.661, 7.559, 23.666], [3.661, 10.366, 23.606], [7.16, 10.368, 23.614], [7.163, 2.309, 23.664], [3.662, 5.116, 23.611], [8.857, 9.567, 18.041], [0.092, 3.994, 19.963], [7.02, 6.596, 19.439], [8.902, 5.163, 21.658], [3.661, 1.593, 14.586], [8.911, 7.884, 21.85], [8.911, 1.162, 23.236], [5.41, 10.411, 21.652], [4.885, 4.434, 17.76], [4.129, 6.867, 16.648], [5.402, 10.689, 19.424], [0.26, 9.263, 19.911], [1.912, 6.411, 23.238], [9.209, 4.204, 17.716], [5.418, 9.041, 18.043], [8.901, 10.412, 21.652], [7.206, 9.239, 19.96], [7.16, 5.119, 23.62], [5.411, 5.163, 21.657], [5.413, 1.161, 23.238], [3.825, 6.5, 19.574], [5.547, 5.238, 19.63], [7.5, 0.518, 15.053], [3.662, 2.307, 23.664], [0.162, 3.747, 22.138], [1.855, 5.471, 19.515], [0.202, 8.13, 18.144], [1.909, 5.158, 21.656], [3.639, 9.273, 19.999], [3.664, 8.997, 22.135], [1.912, 2.632, 21.846], [5.412, 7.884, 21.853], [1.909, 10.407, 21.651], [3.587, 8.008, 18.294], [0.214, 2.761, 18.214], [0.16, 10.366, 23.604], [0.163, 7.559, 23.664], [1.965, 1.581, 17.964], [0.027, 1.329, 19.628], [0.162, 8.996, 22.134], [2.126, 9.42, 17.974], [7.162, 3.752, 22.141], [7.293, 8.143, 18.062], [7.163, 7.56, 23.666], [3.662, 3.748, 22.138], [1.812, 6.907, 18.045], [8.752, 10.756, 19.651], [0.164, 2.308, 23.663], [8.91, 6.413, 23.241], [5.414, 2.634, 21.852], [4.94, 1.445, 17.781], [8.408, 5.311, 16.22], [5.413, 6.412, 23.242], [8.912, 2.636, 21.85], [0.161, 5.117, 23.609], [9.01, 6.849, 17.799], [3.575, 2.738, 18.469], [3.714, 4.004, 20.047], [1.912, 7.881, 21.848], [1.88, 4.056, 18.068], [7.161, 9.001, 22.138], [3.905, 0.418, 13.1], [9.867, 1.44, 16.906], [6.136, 5.282, 13.552], [10.355, 0.334, 14.186], [3.636, 1.316, 19.922], [9.606, 6.0, 14.854], [4.767, 9.193, 11.971], [4.629, 9.679, 14.698], [5.931, 7.147, 14.324], [7.873, 5.826, 12.797], [2.035, 10.728, 15.883], [5.754, 2.219, 15.668], [8.024, 1.931, 13.019], [3.489, 7.557, 13.991], [4.882, 4.724, 15.186], [7.449, 4.096, 14.997], [6.509, 9.056, 14.511], [0.17, 8.952, 16.306], [8.915, 5.397, 19.507], [0.087, 6.523, 19.77]]}, "run_times": ["melt and quench of 2 cells with the learned potential PET-MAD, 64 runs (164 atoms): 3,184 to 4,962 s each on 4 vCPUs (AMD EPYC, Intel Xeon).", "r²SCAN relaxation, 128 runs (164 atoms): 120 to 1,260 s each on 16 vCPUs (AMD EPYC, Intel Xeon).", "HSE06 single point, 4 runs (164 atoms): 461 to 1,024 s each on 16 vCPUs (AMD EPYC, Intel Xeon)."]}